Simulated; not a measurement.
{"film": "amorphous In–Al–Zn oxide (In:Al:Zn = 3:1:2)", "defect": "an oxygen vacancy", "series": "Oxygen vacancies in amorphous In–Al–Zn oxide (In:Al:Zn = 3:1:2), from site to site", "method": "Plane-wave PAW DFT in our DFT code, at the one k-point (¼, ¼, ¼) and at the film's own fixed lattice. r²SCAN found the structures, with the middle of a smooth cutoff at 330 eV in the searches and then at 540 eV. HSE06, DD-PBE0 and HISS are single points at those structures, at 510 eV. DD-PBE0 has 1/ε∞ = 0.274 of exact exchange, by the film's calculated ε∞, and HISS is a double range-separated hybrid. An even number of electrons was relaxed without spin, and then tested for a lower magnetic state in r²SCAN, but in the hybrids only at saddles with a narrow gap. \"HSE06, relaxed\" is no single point, but has each structure converged again in HSE06. At each charge DFT relaxed starting structures about the site, and for a full shell that stayed there a learned potential proposed more. The lowest form at the site was taken, which needn't be the lowest in the cell. Where hops were searched, it then settled, step by step, into any lower minimum that it reaches with its electrons kept, either over less than 0.2 eV or, if that minimum is no hop away, by a way no higher than its lowest hop. Values are for the settled form unless they say otherwise. A vacancy lies at that O site of the perfect film which is left over when all O are matched to those by the least movement, so it can move while trapped electrons stay on some of the same metals. An ionised one often settles at another site, and its main level then includes that move. Annealing, which wasn't done, would let an ionised one find lower sites and the glass close up further about it, and so raise its levels. Where no other start held two electrons, some moved metals or an O by 1 to 3 Å to make room for them, and how fast such a form arises is unknown. A formation energy has the Fermi level at the conduction edge, counts O from ½O₂ and H from ½H₂ at rest, and has Kumagai and Oba's correction for a charge's images. A level (q/q′) is the Fermi level at which those charges tie. Levels are counted from the same method's conduction edge in the perfect cell, with its atoms at rest, so a negative one is in the gap and a positive one in the band. That edge is at Γ, from a 2×2×2 mesh. Electrons that spread over more than a quarter of the atoms are the band's, and give no value. Atoms' shares and charges, lengths and harmonic wavenumbers are r²SCAN's. A free energy adds the ideal gas and three modes for each atom that comes or goes, and no other change in the film's vibrations or edges. To see whether the glass itself had relaxed, each full shell's form was undone, with any missing O put back in the best of up to 25 holes. A form one hop away wasn't, and may include such a gain. It's the end of one of the lowest few hops, and others may end lower. A metal counts as bonded to O and to H within 2.65 and 2.45 Å for In, 2.35 and 2.2 Å for Al and 2.5 and 2.25 Å for Zn. A bond to O is broken or made if it passes that by 0.15 Å on both sides. Coordinates are in Å from the O, the vacant site, the H or the middle of two H.", "film's_making": "The film is modelled by 6 cubic and periodic cells of 154 atoms, with no surface and no hydrogen of their own. They're fully oxidised (In at +3, Al at +3, Zn at +2), so no cation dopes them, and they have no carriers. A learned potential cooled each from a melt, at 30 K/ps from 1,900 to 700 K, at no pressure. Its cations began mixed at random, and cells so small can't show whether they would separate. r²SCAN relaxed the cells to zero pressure, though a cube keeps a shear stress, mostly of 1 to 2 GPa, and aged them: it put a vacancy (neutral, and +2) or a proton at each O, or a hydride beside each metal atom, relaxed, undid that and relaxed again, and kept forms that were over 0.04 eV lower with no O–O or metal–metal bond. A wider search can still find lower ones. A sputtered or ALD film isn't made so, and its structure may differ.", "known_errors": "A random sample of defects was repeated, across some tens of amorphous oxides of In or Sn with various other cations. At the same structures, 34 r²SCAN levels differed in VASP by 0.03 eV, and 70 formation energies by 0.05 (root mean squares; 2 and 4% of the gap). From each method's conduction edge, 136 levels lay on average 0.53 eV higher in r²SCAN than in the RPA with G₀W₀'s edge, and 0.38 higher in HSE06 (20 and 14% of G₀W₀'s gap). DD-PBE0's and HISS's differed from the RPA's by 2 and 4% of it (root mean squares), though their gaps are 19 and 23% wider. None of those was a one-electron level, or that of a hydroxyl's own search. The following tests are of the same methods in amorphous In–Ga–Zn oxides, and not in this film. At 34 sites r²SCAN's search was repeated with twice the effort and another seed. Of their 60 forms, 49 kept their energy within 0.05 eV. Seven came out lower, by up to 0.4 eV (about 30% of r²SCAN's gap), and four higher, by up to 0.75. Forms in five compositions were relaxed again in cells eight times as large, in r²SCAN at the lower cutoff and with no new search. Some bare vacancies then gave their electrons to the band, and fell by 0.4 to 1.5 eV (30% of r²SCAN's gap or more), so the small cell can hold forms that a film wouldn't. They were all three neutral ones whose filled level lay within 0.3 eV of the conduction edge, three of 13 from there to 0.7, and seven of nine at +1 within 0.6, but none of 13 deeper forms. With electrons kept at the defect, 39 levels moved by 0.05 eV (root mean square; 4% of that gap), and 81 formation energies by 0.06, but 20 others, in which more than five atoms move over 0.5 Å, by 0.18 (15%). Where the ionised vacancy barely stays at its site, how far it settles depends on the search. ", "lab_check": "Nothing that this method gives for defects in this film has been checked against measurements. Against six measured amorphous oxides with Sn or Mg, HSE06's gaps were on average 31% too narrow, and HISS's and DD-PBE0's 12 and 15% off (root mean squares). What follows is of the same method in oxides of In, Ga and Zn alone. We found no measured thermodynamic level or formation energy of this defect in an amorphous film, so those and their trends with composition are unchecked. In crystalline ZnO, each method makes the vacancy deep, with no stable +1 charge, as is observed. Its filled level's depth there was 32% (1.0 eV) less than its absorption peak's energy in HSE06, which misses our bar of 0.8 eV, and 9 to 11% less in DD-PBE0 and HISS. With no bar set, 53 neutral vacancies' filled levels in amorphous InGaZnO₄ were compared with the mean optical depths of states in two sorts of transistor, which were put down to vacancies only by comparison with DFT. On average HSE06's were 17 and 31% too shallow, DD-PBE0's 36 and 13% too deep, and HISS's within 15%. HSE06's gap of amorphous InGaZnO₄ is 21% under measured ones, and DD-PBE0's and HISS's are 8 to 9% over.", "cell": {"atoms": "In33 Al11 Zn22 O88", "side_Å": 12.57, "film's_density_g/cm³": 5.88}, "site": "cell 3, site 137 (In4), an O that was chosen at random, apart from its cell's others", "that_O_in_the_perfect_film": {"its_metals_(and_how_many_O_each_has)": "In at 2.06 Å (5 O), In at 2.21 Å (6 O), In at 2.38 Å (6 O), In at 2.45 Å (6 O)", "Bader_charge_e": -1.29, "electron's_potential_energy_over_the_mean_at_O_eV": 0.07, "atoms_within_3.5_Å_xyz": "O 0.00 0.00 0.00; In -0.01 2.06 -0.02; In -0.54 -1.35 1.66; In -1.94 -0.36 -1.32; In 2.41 -0.08 0.42; O -0.34 -1.51 -2.16; O -2.46 -0.91 0.78; O 1.91 1.88 1.02; O 2.15 -1.83 -0.74; O 1.60 -1.11 2.24; In 1.63 -0.64 -2.52; O -1.36 2.43 1.51; Zn 0.58 -3.00 -1.02; O 2.75 0.81 -1.49; O -3.02 1.52 -0.69; Zn -2.96 1.22 1.29; O -0.39 2.80 -2.01; O -0.91 0.11 3.35; O -0.02 -3.39 0.80"}, "cell's_gap_eV": {"r²SCAN": 1.38, "HSE06": 2.44, "DD-PBE0": 3.37, "HISS": 3.37, "HSE06, relaxed": 2.5}, "calculated_static_permittivity_in_the_correction": 13.8, "charges": [{"charge": "+2", "starting_structures": "27, of which 4 went to another place or bonding", "has_settled_at_another_O_site": {"its_metals_(and_how_many_O_each_has)": "Zn at 2.01 Å (4 O), In at 2.20 Å (6 O), In at 2.27 Å (6 O), In at 2.32 Å (6 O)", "Bader_charge_e": -1.28, "electron's_potential_energy_over_the_mean_at_O_eV": 0.35}, "from_the_chosen_site_Å": 3.73, "film's_change": {"furthest_move": "O by 2.62 Å", "move_over_0.5_Å": "4 O, 1 Zn, 1 Al and 1 In", "bonds_broken": "4 In–O, 1 Al–O and 5 Zn–O", "bonds_made": "5 In–O, 1 Al–O and 2 Zn–O"}, "atoms_within_3.5_Å_xyz": "O -1.75 -0.35 -1.38; O 1.11 -1.88 0.80; In -0.87 2.09 0.88; O 1.23 1.78 1.16; In -0.32 -1.20 2.12; In 1.77 1.61 -0.89; O -0.34 2.30 -1.21; O -1.26 0.73 2.49; O 2.63 -0.32 -1.12; Zn -3.09 -0.50 0.04; O -2.24 -1.79 1.31; O -2.81 1.51 0.15; Zn 1.45 -0.65 -2.79; Zn 0.90 -3.16 -0.59; Zn -1.57 -1.96 -2.35; In -2.34 1.48 -2.05", "formation_energy_eV": {"r²SCAN": 1.91, "HSE06": 1.97, "DD-PBE0": 2.79, "HISS": 2.92, "HSE06, relaxed": 2.03}, "of_which_the_images'_correction_in_r²SCAN_eV": 0.25, "formation_energy_at_the_chosen_site,_before_it_settles_eV": {"r²SCAN": 3.51, "HSE06": 3.55, "DD-PBE0": 4.37, "HISS": 4.54, "HSE06, relaxed": 3.58}}, {"charge": "+1", "starting_structures": "3", "trapped_electrons": {"of_the_highest_filled_level": "In with 4 O has 28% (and gains 0.47 e)"}, "film's_change": {"furthest_move": "Zn by 0.39 Å", "bonds_broken": "1 Zn–O"}, "trapped_electrons'_Kohn–Sham_level_eV": {"r²SCAN": -0.65, "HSE06": -1.16, "DD-PBE0": -1.99, "HISS": -1.69, "HSE06, relaxed": -1.16}, "formation_energy_eV": {"r²SCAN": 3.21, "HSE06": 3.1, "DD-PBE0": 3.53, "HISS": 3.77, "HSE06, relaxed": 3.12}, "of_which_the_images'_correction_in_r²SCAN_eV": 0.12}, {"charge": "0", "starting_structures": "38", "trapped_electrons": {"of_the_highest_filled_level": "In with 4 O has 25% (and gains 0.78 e), In with 5 O has 5% (and gains 0.14 e)", "closest_of_those_metals": "In–In at 3.08 Å, against 3.35 in the perfect film"}, "film's_change": {"furthest_move": "Zn by 0.40 Å", "bonds_broken": "1 Zn–O"}, "atoms_within_3.5_Å_xyz": "In -0.06 1.78 -0.13; In -0.52 -1.50 1.79; In -2.02 -0.27 -1.34; O -0.30 -1.41 -2.02; O -2.25 -1.07 0.68; O 1.89 1.79 1.01; In 2.77 -0.04 0.47; O 2.16 -1.75 -0.65; O 1.59 -1.14 2.20; In 1.65 -0.57 -2.46; O -1.36 2.37 1.47; Zn 0.58 -2.94 -0.94; O 2.84 0.84 -1.48; O -0.90 0.03 3.35", "trapped_electrons'_Kohn–Sham_level_eV": {"r²SCAN": -0.33, "HSE06": -0.77, "DD-PBE0": -1.55, "HISS": -1.13, "HSE06, relaxed": -0.86}, "formation_energy_eV": {"r²SCAN": 3.07, "HSE06": 2.72, "DD-PBE0": 2.78, "HISS": 3.09, "HSE06, relaxed": 2.73}}], "level_(+2/0)_from_the_conduction_edge_eV": {"r²SCAN": 0.58, "HSE06": 0.38, "DD-PBE0": -0.01, "HISS": 0.09, "HSE06, relaxed": 0.35}, "stable_charge_at_the_conduction_edge,_before_any_hop": {"r²SCAN": "+2", "HSE06": "+2", "DD-PBE0": "0", "HISS": "+2", "HSE06, relaxed": "+2"}, "those_methods_agree_on_it": false, "levels_with_every_charge_at_the_chosen_site_eV": {"(+2/0)": {"r²SCAN": -0.22, "HSE06": -0.41, "DD-PBE0": -0.8, "HISS": -0.72, "HSE06, relaxed": -0.43}, "(+2/+1)": {"r²SCAN": -0.3, "HSE06": -0.45, "DD-PBE0": -0.84, "HISS": -0.77, "HSE06, relaxed": -0.46}, "(+1/0)": {"r²SCAN": -0.14, "HSE06": -0.37, "DD-PBE0": -0.75, "HISS": -0.67, "HSE06, relaxed": -0.39}}, "correlation_energy_U_there,_the_second_electron's_level_less_the_first's_eV": {"r²SCAN": 0.16, "HSE06": 0.08, "DD-PBE0": 0.09, "HISS": 0.1, "HSE06, relaxed": 0.06}, "repeats": [{"method": "Exact exchange with RPA correlation in our DFT code, on r²SCAN's orbitals, with a screening cutoff of 200 eV and at the same k-point and structures. The program warns of so coarse a mesh, but in one InGaZnO₄ cell a 2×2×2 one moved a level and two barriers by under 0.01 eV (about 1% of a barrier). The gap and the edge are G₀W₀'s, on r²SCAN, with a 2×2×2 mesh and a screening cutoff of 100 eV, and the images' correction is r²SCAN's.", "cell's_gap_eV": 2.82, "level_(+2/0)_from_the_conduction_edge_eV": 0.02}], "notes": ["At charge +2, the film doesn't go back once the defect is undone, but in r²SCAN stays 0.41 eV over where it began."], "note_on_the_runs": "A run of rough relaxations has up to four, with the time of all and the steps of the longest.", "run_times": ["rough r²SCAN relaxations of a search, in our DFT code, 31 runs (153 to 154 atoms): 65 to 1,519 s each on 4 vCPUs (AMD EPYC, Intel Xeon).", "relaxations with a learned potential, and not DFT, 2 runs (153 atoms): 6 s each on one shared H100.", "r²SCAN relaxation and single point, in our DFT code, 6 runs (153 to 154 atoms): 233 to 631 s each on 8 vCPUs (Intel Xeon).", "single points in HSE06, DD-PBE0, HISS, with the search for lower states, in our DFT code, 5 runs (153 to 154 atoms): 42 to 98 s each on one H100.", "HSE06 relaxation and single point, in our DFT code, 5 runs (153 to 154 atoms): 20 to 45 s each on one H100.", "the molecule O₂ in each method, in our DFT code (2 atoms): 195 s on 8 vCPUs (AMD EPYC).", "r²SCAN force constants by finite differences, in our DFT code (154 atoms): 145 s on 8 vCPUs (AMD EPYC).", "single point with r²SCAN, then GW, in our DFT code (154 atoms): 42 s on one H100.", "single point with r²SCAN, then the RPA, in our DFT code, 2 runs (153 atoms): 81 to 87 s each on one H100.", "single points in r²SCAN, HSE06, DD-PBE0, HISS, with the search for lower states, in our DFT code (154 atoms): 174 s on one H100.", "single points in HSE06, with the search for lower states, in our DFT code (154 atoms): 46 s on one H100."]}